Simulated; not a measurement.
{"formula": "Hf2CuAl", "space_group": "Amm2", "property": "Bader charges", "method": {"name": "r²SCAN, with Bader's analysis of the density", "program": "our DFT code", "known_error": "In our tests on over 100 crystals, our DFT code's and VASP's mean charges of an element differed by 0.01 e in the median, and by about 0.3 e at most, in perchlorates, where our DFT code's match a calculation with all the electrons."}, "notes": ["Sites are numbered by element in the order of the structure's list, and are given only where an element's atoms differ by 0.05 e or more.", "A Bader charge is not an oxidation state: in a salt it's usually smaller, and in an alloy it also counts how the atoms share the space.", "Our own script averages the atoms' charges, and gives any maximum of the density on a bond between two like atoms of a non-metal or metalloid to those atoms.", "Electrons between the atoms, as in an electride, count as an atom's unless the density has a maximum there.", "The values leave out spin–orbit coupling."], "structure": {"cell": {"a": 4.101, "b": 3.293, "c": 10.653}, "sites": [["Hf", "2a", 0, 0, 0], ["Hf", "2b", 0.5, 0, 0.3266], ["Cu", "2a", 0, 0, 0.7337], ["Al", "2b", 0.5, 0, 0.5994]], "relaxed_in": "r²SCAN", "starting_structure": "a calculated one from the Alexandria database"}, "values": {"mean_charges_e": {"Hf": 1.04, "Cu": -1.72, "Al": -0.37}, "charges_of_unlike_sites_e": {"Hf1": 0.96, "Hf2": 1.13}, "mean_basin_volumes_Å3": {"Hf": 17.1, "Cu": 20.6, "Al": 17.0}}, "ground_state": {"method": "r²SCAN", "program": "our DFT code", "energy_above_hull_meV_per_atom": 79, "magnetic_order": "none"}, "run_times": {"this_property": ["Our DFT code, r²SCAN single point with Bader charges (4 atoms, 2,880 k-points): 47 s on 4 vCPUs (AMD EPYC)."]}}